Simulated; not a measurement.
{"formula": "CuMnSe2", "space_group": "P-4m2", "property": "band gap", "method": {"name": "HSE06, without phonons or spin–orbit coupling", "program": "dft", "known_error": "In our tests HSE06 and r²SCAN disagreed on which magnets are half-metals, as on Co₂MnSi and Co₂FeSi, and we have no test of one spin's gap against measurement."}, "notes": ["HSE06 exaggerates a metal's splitting of the spins, and can make a half-metal of one that really has no such gap, or no moments.", "The calculation keeps the crystal's symmetry, so it could miss a gap that needs orbitals or charges to order, or atoms to pair.", "The remaining notes are on the crystal's structure and ground state.", "Without a U, r²SCAN can turn an insulating sulfide or selenide with moments into a metal, as r²SCAN did GaV₄S₈ in our tests, though most such metals had no gap in HSE06 either.", "r²SCAN can give a metal moments that are too large, or that the real one lacks, and can choose the wrong order."], "caution": "The crystal's structure or ground state is in some doubt; see the notes after the results.", "structure": {"cell": {"a": 3.99, "c": 5.579}, "sites": [["Cu", "1a", 0, 0, 0], ["Mn", "1c", 0.5, 0.5, 0.5], ["Se", "2g", 0, 0.5, 0.2368]], "relaxed_in": "r²SCAN", "starting_structure": "a calculated one from the Alexandria database"}, "values": {"band_gap_eV": 0.0, "gap_of_one_spin_eV": 3.19}, "ground_state": {"method": "r²SCAN", "program": "dft", "energy_above_hull_meV_per_atom": 30, "band_gap_eV": 0.0, "magnetic_order": "ferromagnetic"}, "notes_on_the_results": {"notes": ["It is a half-metal in HSE06: the minority spin has a gap of 3.19 eV, with the Fermi level about 0.6 eV above the gap's lower edge.", "In r²SCAN it is a half-metal too.", "The remaining notes are on the crystal's structure and ground state.", "The Mn ions lie on a symmetry axis and, by a rough count from the net moment, may have their d level partly filled, and no run started from a Jahn–Teller distortion that alternates from ion to ion. So r²SCAN could have missed a gap that needs such a distortion, or an order of the orbitals or charges."]}, "run_times": {"this_property": ["HSE06 single point with band energies, 2 runs (4 atoms, 245 k-points, bands at 9 k-points, spin-polarised): 33 to 37 s each on 16 vCPUs (AMD EPYC).", "PBEsol+U single point, 2 runs (4 atoms, 32 k-points, spin-polarised): 4 to 5 s each on 4 vCPUs (AMD EPYC).", "PBEsol+U search for the lowest filling of the orbitals (4 atoms, 32 k-points, spin-polarised, light settings): 4 s on 4 vCPUs (AMD EPYC).", "Together these used 20 vCPU-minutes."]}}